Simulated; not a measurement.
{"formula": "Ir3Zn5", "space_group": "I4/mmm", "property": "relaxed structure and formation energy", "method": {"name": "r²SCAN", "program": "our DFT code", "known_error": "On alloys and other crystals with few anions or none in our tests, it missed measured formation enthalpies by 0.05 eV per atom and volumes by 1.5% on average. Its competing phases and elements may have used any of our builds. Put on one zero, their energies agreed within 0.13 meV per atom in nine of ten, but about one magnetic run in fifty ended in another state."}, "notes": ["A learned potential took the relaxation's first steps, and DFT finished it. No distortion of lower symmetry was looked for, except any that an order of spins or orbitals brings, so the crystal may be unstable against one.", "The values with spin–orbit coupling rest on a further run, with no atom moved. All the others leave it out. In our tests on six compounds, our DFT code and VASP differed by 0.01 eV per atom on average in the coupling's effect on the formation energy.", "The hull is built from a list of measured and predicted phases of these elements, in the same method. Most of those were relaxed by a learned potential and then loosely by DFT, which in a few left the potential's cell as it was.", "In our tests the cohesive energies of 22 transition metals missed by 0.4 eV per atom on average, and a compound carries its elements' errors in proportion.", "The states at the Fermi level are averaged over about 0.1 eV.", "A label such as Ir1 counts that element's sites, in the structure's order.", "The formation energy is relative to fcc Ir and hcp Zn."], "structure": {"cell": {"a": 4.283, "c": 11.834}, "sites": [["Ir", "2a", 0, 0, 0], ["Ir", "4e", 0, 0, 0.2507], ["Zn", "2b", 0, 0, 0.5], ["Zn", "8g", 0, 0.5, 0.1272]], "relaxed_in": "r²SCAN", "before_relaxation": {"source": "a calculated one from the Alexandria database", "space_group": "Fmmm", "cell": {"a": 6.064, "b": 6.254, "c": 11.882}, "sites": [["Ir", "4a", 0, 0, 0], ["Ir", "8i", 0, 0, 0.2509], ["Zn", "4b", 0, 0, 0.5], ["Zn", "16j", 0.25, 0.25, 0.1272]]}}, "values": {"formation_energy_eV_per_atom": -0.217, "energy_above_hull_meV_per_atom": 65, "cohesive_energy_eV_per_atom": 3.81, "band_gap_eV": 0.0, "states_at_fermi_level_per_eV_per_atom": 0.25, "unenhanced_sommerfeld_coefficient_mJ_per_K2_per_mol_of_atoms": 0.59, "density_g_per_cm3": 13.83, "volume_Å3_per_atom": 13.57, "magnetic_order": "none", "formation_energy_with_spin_orbit_eV_per_atom": -0.2, "band_gap_with_spin_orbit_eV": 0.0, "states_at_fermi_level_with_spin_orbit_per_eV_per_atom": 0.26, "dimensions_of_bonding": 3, "is_polar": false, "nearest_neighbours_Å": {"Ir–Zn": 2.58, "Zn–Zn": 2.62}, "neighbours": {"Ir1": "12 Zn (8 at 2.62 and 4 at 3.03 Å) and 2 Ir at 2.97 Å", "Ir2": "9 Zn (4 at 2.58, 4 at 2.59 and 1 at 2.95 Å) and 5 Ir (1 at 2.97 and 4 at 3.03 Å)", "Zn1": "8 Zn at 2.62 Å and 6 Ir (2 at 2.95 and 4 at 3.03 Å)", "Zn2": "6 Ir (2 at 2.58, 2 at 2.59 and 2 at 2.62 Å) and 8 Zn at 2.62 to 3.03 Å"}, "lowest_mixture_of_other_formulas": [{"formula": "Ir4Zn9", "space_group": "I4/mmm", "share_of_atoms": 0.65, "formation_energy_eV_per_atom": -0.305, "structure_is_from": "our own calculations"}, {"formula": "IrZn", "space_group": "C2/m", "share_of_atoms": 0.35, "formation_energy_eV_per_atom": -0.24, "structure_is_from": "OQMD"}], "energy_above_that_mixture_meV_per_atom": 65}, "notes_on_the_results": {"notes": ["The crystal's relaxation began in space group Fmmm with 8 atoms in the primitive cell, and ended within 0.03 Å of the higher symmetry of space group I4/mmm.", "Another structure of this formula, one from Alexandria in space group Cmmm, lies 16 meV per atom below the crystal. That structure has a formation energy of −0.233 eV per atom and 13.7 Å³ per atom, and is listed with 8 atoms in its primitive cell. On its own mesh of k-points, that structure's gap is zero in r²SCAN.", "No lower state came from starting with parallel spins."]}, "run_times": {"relaxation_and_ground_state": ["The learned potential PET-MAD, first guess at the structure, which DFT may not use (8 atoms): 6 s on 4 vCPUs (AMD EPYC).", "Our DFT code, r²SCAN single point, 5 runs (8 atoms): from 7 s (96 k-points, spin-polarised) to 18 s (864 k-points) on 4 vCPUs (Intel Xeon), summing to 60 s.", "Our DFT code, r²SCAN relaxation (8 atoms, 400 k-points, 6 steps): 16 s on 16 vCPUs (Intel Xeon).", "Our DFT code, r²SCAN single point with band energies (8 atoms, 400 k-points, bands at 184 k-points): 23 s on 4 vCPUs (Intel Xeon).", "Our DFT code, r²SCAN single point with density of states (8 atoms, 243 k-points, 1,944-point k-mesh for the density of states): 23 s on 4 vCPUs (Intel Xeon).", "Our DFT code, r²SCAN+SOC single point with density of states (8 atoms, 243 k-points, 1,944-point k-mesh for the density of states): 27 s on 16 vCPUs (Intel Xeon).", "Together these used 19 vCPU-minutes."]}}